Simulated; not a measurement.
{"property": "binding of a point defect to a dislocation", "host": "SiC", "host_structure": "zinc-blende", "dislocation": "Lomer edge dislocation", "burgers_vector": "1/2⟨110⟩, 3.08 Å long", "line": "⟨110⟩", "glide_plane": "{001}", "core": "C core", "form": "5/7 ring (rings as seen along the line)", "defect": "Ni in place of Si", "series": ["Substitutes for Si, and its vacancy, at the Lomer edge dislocation (C core) in 3C-SiC, by defect", "Ni in place of Si at the dislocations of 3C-SiC, by dislocation"], "definition": "The defect's energy in the perfect crystal less that at its best place found at the core, each over the same cell without it, so that a positive value means attraction. The defect is defined by the atoms added and removed, and may take any shape. The main value has the Fermi level at the middle of each method's own gap, and on each side the charge that HSE06 makes stable there, among those found. The cores' own bands keep their filling.", "cell": "A periodic cell of 560 atoms, 12.3 Å long along the line, has two straight dislocations of opposite sign. Each lies 15 Å from the nearest other, and the cell was strained to cancel its mean stress, except along the line. The two cores are chemically unlike. One dislocation takes the defect.", "method": "Plane-wave PAW DFT in our DFT code, at 0 K, with no vibrations or spin–orbit coupling. Every run has a cutoff of 330 eV (the middle of its fade, and below the program's default for many elements) and Gaussian smearing of 0.01 eV. r²SCAN relaxed the structures, at its own lattice. The values in HSE06 and a dielectric-dependent r²SCAN hybrid (15.3% exact exchange, which is 1/ε∞ in r²SCAN) are single points on those. Each supercell's energy follows our DFT code's search for lower electronic states, magnetic ones included. The reference is a perfect supercell of 576 atoms with the same length along the line. Forces are under 0.02 eV/Å, at the k-point (¼, ¼, ¼). Charged cells have Kumagai and Oba's correction, with r²SCAN's static permittivity (a mean of 9.8), and the two cells are aligned by the potential at the atoms farthest from the cores. A charge counts only where our own test finds its carriers bound to the defect, and not spread through the cell or along a core. A carrier that only a hybrid's own relaxation would trap is missed.", "search": "At the core the learned potential PET-OMat made 55 relaxations, from unlike sites and from random leaps. At each charge of the main search another learned potential relaxed 33 starts. DFT relaxed 16 structures: the lowest of those and some sites picked for their strain or bonding, and at other charges its own lowest. The perfect crystal was searched likewise, with 5 in DFT.", "known_errors": "This kind of calculation missed its small check against measurements. In Si, r²SCAN binds neutral O 44% and neutral B 90% more strongly than measured, and neutral Au 53% more weakly, though measurements average over sites. A weaker check of sites, mostly against images of nitride alloys, passed with 9 of 10: in eight cases in GaN, AlN and diamond (four from one experiment) r²SCAN puts the solute on the observed side of the core, as its size alone would, and in GaN it picks the dislocation that gathers more Al, but not the one that gathers more Mg. Binding energies in other hosts, and the charge levels, are unchecked. In 15 repeats, a cell with 1.8 times the atoms changed r²SCAN's binding by 0.025 eV (3%) on average, and by up to 0.08 eV (20%) for a charged dopant in GaAs. In 5, a longer line changed it by 0.016 eV (1%) on average. In 29 random cases, two searches from different seeds, one twice as wide and neither with exchanges of atoms, gave main values within 0.05 eV in 25. For a vacancy and an interstitial in SiC they differed by 0.6 and 0.7 eV (19 and 66%). In 6 cases the energy at some charge differed by over 0.1 eV, so the other charges and the levels are less sure. On 67 bindings in 14 semiconductors, r²SCAN in VASP differed by 0.024 eV (2%) on average, and at most by 0.18 eV (43%), for Cu in InP. That leaves out five in which VASP ended in another spin state, and those in which it gave no value. In 58 tests of r²SCAN, PBEsol and RPBE on small cells, these settings gave forces within 0.5% of those at 600 eV with the default cores.", "doubts": ["Some of these results are doubtful; see the notes after them."], "charge": {"at_the_core": -1, "in_the_perfect_crystal": -1}, "binding_energy_eV": {"r²SCAN": 1.03, "HSE06": 1.1, "dielectric-dependent r²SCAN hybrid": 1.13}, "by_charge": {"+2": {"r²SCAN at the core": "4 C at 1.88–1.96 Å, 0.0 μB, but not stable while the clean core is neutral, so the core itself may hold these carriers", "r²SCAN in the perfect crystal": "4 C at 1.91 Å, 0.0 μB"}, "+1": {"r²SCAN at the core": "4 C at 1.88–1.97 Å, 1.0 μB", "r²SCAN in the perfect crystal": "4 C at 1.93 Å, 1.0 μB", "binding_eV": {"r²SCAN": 1.63, "HSE06": 1.74}}, "0": {"r²SCAN at the core": "4 C at 1.87–1.99 Å, 0.0 μB", "r²SCAN in the perfect crystal": "4 C at 1.95 Å, 2.0 μB", "binding_eV": {"r²SCAN": 1.21, "HSE06": 1.18}}, "−1": {"r²SCAN at the core": "4 C at 2.04–2.18 Å, 3.0 μB", "r²SCAN in the perfect crystal": "4 C at 1.98 Å, 3.0 μB", "binding_eV": {"r²SCAN": 1.03, "HSE06": 1.1}}, "−2": {"r²SCAN at the core": "4 C at 2.09–2.20 Å, 2.0 μB", "r²SCAN in the perfect crystal": "4 C at 1.98–1.99 Å, 2.0 μB, and metastable, as freeing carriers to a band gains 0.41 eV"}}, "charge_levels": {"about": "Transitions between the charges that count, in eV above the perfect crystal's valence edge, so with no shallow, hydrogen-like ones. HSE06 has only the charges that r²SCAN makes stable in or near its gap, at the core or in the crystal. The core's are given only within the window in which the clean core stays neutral, as judged by the clean array's bands and by opening a bond to trap two carriers.", "r²SCAN": {"crystal's_gap": 1.72, "in_the_perfect_crystal": {"+2/+1": 0.03, "+1/0": 0.41, "0/−1": 0.86}, "window": [0.34, 1.66], "at_the_core": {"+1/0": 0.83, "0/−1": 1.04, "−1/−2": 1.37}, "binding_eV_with_the_Fermi_level_at_the_window's_ends": [1.63, 1.32]}, "HSE06": {"crystal's_gap": 2.23, "in_the_perfect_crystal": {"+2/+1": 0.06, "+1/0": 0.5, "0/−1": 0.92}, "window": [0.34, 2.18], "at_the_core": {"+1/−1": 1.03, "−1/−2": 1.47}, "binding_eV_with_the_Fermi_level_at_the_window's_ends": [1.74, 1.82]}}, "by_place": {"about": "r²SCAN's binding at each unlike place that it relaxed, with the charge 0 there and in the perfect crystal. ", "columns": ["x from the core's middle (Å)", "y", "the clean site's volume (% over the crystal's)", "nearest atoms", "binding (eV)"], "rows": [[1.5, 1.4, -6.4, "4 C at 1.87–1.99 Å, with 0 μB, for 2 in the crystal", 1.21], [4.2, 1.1, 0.1, "4 C at 1.87–2.00 Å, with 0 μB, for 2 in the crystal"], [2.0, -1.0, 8.5, "4 C at 1.92–2.17 Å", 0.82], [0.0, -3.1, 19.8, "4 C at 2.00–2.18 Å", 0.73], [7.6, 5.4, 0.0, "4 C at 1.91–1.98 Å", 0.18, "between the dislocations"], [0.0, 3.7, -10.2, "4 C at 1.86–1.87 Å", -0.04]]}, "structures_in_r²SCAN": {"about": "Of the main states. Atoms are given in Å from the guest, with z along the line, and at the core y normal to {001}. The crystal's nearest neighbours are 1.89 Å apart. A Löwdin charge depends on its basis, and suits only a comparison of the two places.", "clean_core": {"period_ang": 3.08, "in_6.16_ang_of_line": {"rings_of_3_4_5_or_7_atoms": {"5": 4, "7": 4}, "atoms_without_their_four_usual_neighbours": {"C bonded to 1 C and 3 Si": 4}}, "shortest_and_longest_bonds_ang": {"Si–C": [1.79, 2.07], "C–C": [1.64, 1.64]}, "least_and_greatest_bond_angle_deg": [92, 129]}, "at_the_core": {"ang_from_the_core's_middle": 3.1, "side": "away from the extra half-plane (stretched)", "clean_site's_Voronoi_volume_percent_over_the_crystal's": 19.8, "clean_site's_neighbours": {"C": 4}, "electron's_potential_energy_at_the_clean_site_over_the_far_atoms'_eV": -0.91, "nearest_atoms": "4 C at 2.04–2.18 Å", "ang_off_its_site": 0.04, "host_atoms_that_moved_over_0.3_bonds": 0, "Lowdin_charge_e": 1.1, "moment_added_to_the_cell_muB": 3.0, "guest's_Hirshfeld_moment_muB": 1.65, "charge_correction_eV": 0.09, "atoms": ["Ni 0.00 0.00 0.00", "C 0.00 -1.26 1.60", "C 0.00 -1.26 -1.60", "C 1.90 1.08 0.00", "C -1.90 1.08 0.00", "Si 0.00 -0.05 3.05", "Si 0.00 -0.05 -3.05", "Si 1.57 -2.38 1.54", "Si -1.57 -2.38 1.54", "Si 1.57 -2.38 -1.54", "Si -1.57 -2.38 -1.54", "Si 3.30 -0.16 0.00", "Si -3.30 -0.16 0.00", "Si 2.01 2.13 -1.53", "Si 2.01 2.14 1.53", "Si -2.01 2.14 1.53", "Si -2.01 2.14 -1.53"]}, "in_the_perfect_crystal": {"nearest_atoms": "4 C at 1.98 Å", "ang_off_its_site": 0.0, "host_atoms_that_moved_over_0.3_bonds": 0, "Lowdin_charge_e": 1.12, "moment_added_to_the_cell_muB": 3.0, "guest's_Hirshfeld_moment_muB": 1.56, "charge_correction_eV": 0.09, "atoms": ["Ni 0.00 0.00 0.00", "C 0.93 -0.66 -1.61", "C 0.93 -0.66 1.61", "C -1.86 -0.66 0.00", "C 0.00 1.98 0.00", "Si 0.01 0.00 -3.07", "Si 0.01 0.00 3.07", "Si -1.78 -2.50 0.00", "Si 1.77 2.51 0.00", "Si -2.66 0.00 -1.53", "Si 0.89 -2.50 1.54", "Si 0.89 -2.50 -1.54", "Si -2.66 0.00 1.53", "Si 2.66 0.00 -1.54", "Si -0.88 2.51 -1.53", "Si -0.88 2.51 1.53", "Si 2.66 0.00 1.54"]}}, "notes_on_the_results": {"doubts": ["So whatever happens over about 5 Å from a core may owe more to the cell than to a lone dislocation."]}, "run_times": ["r²SCAN relaxation of the host alone in the dipole's cell, with a search for lower electronic states, in our DFT code (560 atoms): 261 s on 16 vCPUs (AMD EPYC).", "a search of a defect's sites and shapes, with the learned potential PET-OMat, 2 runs (560 to 576 atoms): 162 to 169 s each on 16 vCPUs (AMD EPYC, Intel Xeon).", "r²SCAN relaxation of the defect in the dipole's cell, with a search for lower electronic states, in our DFT code, 16 runs (560 atoms): 30 to 99 s each on one H100.", "relaxations with a learned potential, and not DFT, 10 runs (560 to 576 atoms): 3 to 8 s each on one shared H100.", "HSE06 single point of the defect in the dipole's cell, with a search for lower electronic states, in our DFT code, 5 runs (560 atoms): 49 to 101 s each on one H100.", "HSE06 single point of the host alone in the dipole's cell, with a search for lower electronic states, in our DFT code (560 atoms): 32 s on one H100.", "r²SCAN relaxation of carriers that the clean core traps, in the dipole's cell, with a search for lower electronic states, in our DFT code, 2 runs (560 atoms): 290 to 336 s each on 16 vCPUs (AMD EPYC).", "dielectric-dependent r²SCAN hybrid single point of the defect in the dipole's cell, with a search for lower electronic states, in our DFT code (560 atoms): 70 s on one H100.", "dielectric-dependent r²SCAN hybrid single point of the host alone in the dipole's cell, with a search for lower electronic states, in our DFT code (560 atoms): 39 s on one H200.", "r²SCAN relaxation of the host alone in the perfect supercell, with a search for lower electronic states, in our DFT code (576 atoms): 245 s on 16 vCPUs (AMD EPYC).", "r²SCAN relaxation of the defect in the perfect supercell, with a search for lower electronic states, in our DFT code, 5 runs (576 atoms): 31 to 42 s each on one H100.", "HSE06 single point of the defect in the perfect supercell, with a search for lower electronic states, in our DFT code, 5 runs (576 atoms): 39 to 209 s each on one H100.", "HSE06 single point of the host alone in the perfect supercell, with a search for lower electronic states, in our DFT code (576 atoms): 29 s on one H200.", "dielectric-dependent r²SCAN hybrid single point of the defect in the perfect supercell, with a search for lower electronic states, in our DFT code (576 atoms): 48 s on one H100.", "dielectric-dependent r²SCAN hybrid single point of the host alone in the perfect supercell, with a search for lower electronic states, in our DFT code (576 atoms): 36 s on one H200."]}